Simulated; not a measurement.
{"formula": "LaRhTe", "space_group": "F-43m", "property": "relaxed structure and formation energy", "method": {"name": "r²SCAN+rVV10", "program": "dft"}, "notes": ["A learned potential took the relaxation's first steps, and DFT finished it. No distortion of lower symmetry was looked for, except any that an order of spins or orbitals brings, so the crystal may be unstable against one.", "The values with spin–orbit coupling rest on a further run, with no atom moved. All the others leave it out.", "The hull is built from a list of measured and predicted phases of these elements, in the same method. Most of those were relaxed by a learned potential and then loosely by DFT, which in a few left the potential's cell as it was.", "In our tests the cohesive energies of 22 transition metals missed by 0.4 eV per atom on average, and a compound carries its elements' errors in proportion.", "The formation energy is relative to double hcp La, fcc Rh and trigonal Te.", "Without spin–orbit coupling, a narrow gap in r²SCAN+rVV10 of a compound of Sb, Te, Hg or Tl can be too wide as well as too narrow."], "structure": {"cell": {"a": 6.71}, "sites": [["La", "4a", 0, 0, 0], ["Rh", "4c", 0.25, 0.25, 0.25], ["Te", "4b", 0.5, 0.5, 0.5]], "relaxed_in": "r²SCAN+rVV10", "before_relaxation": {"source": "a calculated one from the Alexandria database", "space_group": "F-43m", "cell": {"a": 6.759}, "sites": [["La", "4a", 0, 0, 0], ["Rh", "4c", 0.25, 0.25, 0.25], ["Te", "4b", 0.5, 0.5, 0.5]]}}, "values": {"formation_energy_eV_per_atom": -1.261, "energy_above_hull_meV_per_atom": 40, "cohesive_energy_eV_per_atom": 5.45, "band_gap_eV": 0.9, "gap_is_direct": false, "least_direct_gap_eV": 1.16, "density_g_per_cm3": 8.12, "volume_Å3_per_atom": 25.18, "magnetic_order": "none", "formation_energy_with_spin_orbit_eV_per_atom": -1.253, "band_gap_with_spin_orbit_eV": 0.84, "least_direct_gap_with_spin_orbit_eV": 1.06, "dimensions_of_bonding": 3, "is_polar": false, "nearest_neighbours_Å": {"La–Rh": 2.91, "Rh–Te": 2.91}, "neighbours": {"La": "4 Rh at 2.91 Å and 6 Te at 3.36 Å", "Rh": "4 La at 2.91 Å and 4 Te at 2.91 Å [RhTe₄ tetrahedron]", "Te": "4 Rh at 2.91 Å and 6 La at 3.36 Å"}, "lowest_mixture_of_other_formulas": [{"formula": "La6Rh3Te8", "space_group": "C2", "share_of_atoms": 0.708, "formation_energy_eV_per_atom": -1.58, "structure_is_from": "our own calculations"}, {"formula": "LaRh2", "space_group": "Fd-3m", "share_of_atoms": 0.25, "formation_energy_eV_per_atom": -0.729, "structure_is_from": "the Materials Project"}, {"formula": "Rh", "share_of_atoms": 0.042}], "energy_above_that_mixture_meV_per_atom": 40}, "notes_on_the_results": {"notes": ["Through its 6 Te, La shares faces with 4 Rh, edges with 12 La, and corners with 6 La (La–Te–La 180°) and 12 Rh. Through its 4 Te, Rh shares faces with 4 La, and corners with 12 La and 12 Rh (Rh–Te–Rh 109°).", "Another structure of this formula, one from Alexandria in space group P-6m2, lies 18 meV per atom below the crystal. That structure has a formation energy of −1.279 eV per atom and 24.3 Å³ per atom, and is listed with 3 atoms in its primitive cell. On its own mesh of k-points, that structure's gap is zero in r²SCAN+rVV10.", "No moments survive from a start with parallel spins.", "The band gap is indirect, from Γ to a point near k = (0.44, 0, 0). The least direct gap lies at Γ. Here k is in the reciprocal axes of the conventional cell."], "on_the_method": {"known_error": "On compounds with a large volume per atom in our tests, it missed measured formation enthalpies by 0.06 eV per atom and volumes by 1.7% on average. Its competing phases and elements may have used any of our builds. Put on one zero, their energies agreed within 0.13 meV per atom in nine of ten, but about one magnetic run in fifty ended in another state."}}, "run_times": {"relaxation_and_ground_state": ["The learned potential PET-MAD, first guess at the structure, which DFT may not use (3 atoms): 13 s on 4 vCPUs (AMD EPYC).", "r²SCAN+rVV10 single point, 3 runs (3 atoms): from 5 s (5×5×5 k-mesh, spin-polarised) to 6 s (8×8×8 k-mesh) on 4 vCPUs (AMD EPYC), summing to 16 s.", "r²SCAN+rVV10 relaxation (3 atoms, 6×6×6 k-mesh, 4 steps): 6 s on 4 vCPUs (AMD EPYC).", "r²SCAN+rVV10 single point with band energies, 3 runs (3 atoms, 7×7×7 k-mesh): from 5 s (bands at 6 k-points) to 8 s (bands at 69 k-points) on 4 vCPUs (AMD EPYC), summing to 20 s.", "r²SCAN+rVV10+SOC single point with band energies (3 atoms, 6×6×6 k-mesh, bands at 8 k-points): 8 s on 4 vCPUs (AMD EPYC).", "Together these used 4.2 vCPU-minutes."]}}